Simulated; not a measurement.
{"formula": "ZrCl2", "space_group": "R3m", "property": "an error bar on a formation energy", "method": {"name": "BEEF-vdW's ensemble, starting from the crystal as relaxed in r²SCAN+rVV10", "program": "VASP 6.6.1", "settings": {"compare": "elements"}, "run_in": "BEEF-vdW", "as_run": ["Energies in BEEF-vdW, by VASP. Each spread is one standard deviation over its ensemble of functionals, with the structures and densities held.", "The crystal was relaxed again in BEEF-vdW, without spin, as its ground state had no moments, and its volume grew by 7.6%."], "by_quantity": ["formation energy: BEEF-vdW, with its ensemble's spread"], "in_general": "The crystal, its elements and competing phases are relaxed in BEEF-vdW, a trained functional with an ensemble of variants (Wellendorff et al., 2012). Of our 124 nonmagnetic compounds, 65% had a measured enthalpy within one spread. BEEF-vdW's formation enthalpies were 0.18 eV per atom too shallow for insulators, 0.12 for carbides, nitrides and borides, and about right for intermetallics. The spread misses errors that all variants share, as in NiO. VASP gives the energies, their parts, forces and stresses, and ASE makes the ensemble's members from the parts. Our own scripts step the structures to their minima, take differences between phases, and work out the members' spread and shares."}, "notes": ["Energies in BEEF-vdW, by VASP. Each spread is one standard deviation over its ensemble of functionals, with the structures and densities held.", "It wasn't set against any competing phase."], "values": {"formation_energy_in_BEEF-vdW_in_eV_per_atom": -1.756, "spread_of_the_formation_energy_over_BEEF-vdW's_ensemble_in_eV_per_atom": 0.167}, "structure": {"cell": {"a": 3.389, "c": 19.378}, "sites": [["Zr", "3a", 0, 0, 0], ["Cl", "3a", 0, 0, 0.245], ["Cl", "3a", 0, 0, 0.4217]], "relaxed_in": "r²SCAN+rVV10", "starting_structure": "a measured one from the Crystallography Open Database"}, "notes_on_the_results": {"notes": ["The crystal was relaxed again in BEEF-vdW, without spin, as its ground state had no moments, and its volume grew by 7.6%.", "Formation energy: −1.756 eV per atom, with a spread of 0.167, from hcp Zr (space group P6_3/mmc) and Cl₂ molecules."], "on_the_method": {"uncertainty_of_the_calculation": {"formation energy": "0.17 eV per atom"}}}, "run_times": {"this_calculation": ["VASP, BEEF-vdW single point (3 atoms, 81 k-points, light settings): 12 s on 16 vCPUs (AMD EPYC).", "The learned potential PET-OMat, finite-difference Hessian to precondition DFT's relaxation, 2 runs (3 atoms): 11 s each on 4 vCPUs (AMD EPYC).", "VASP, BEEF-vdW relaxation, 2 runs (3 atoms): 69 s (338 k-points, 3 steps) and 84 s (196 k-points, 5 steps) on 16 vCPUs (AMD EPYC).", "VASP, BEEF-vdW single point with its error ensemble, 3 runs: from 27 s (2 atoms, 3,179 k-points) to 2.6 min (2 atoms, 1 k-point) on 16 vCPUs, summing to 3.7 min.", "Together these used 1.7 vCPU-hours."]}}